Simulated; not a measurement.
{"formula": "NaIn2UBr6", "space_group": "R3", "property": "band gap", "method": {"name": "HSE06, without phonons or spin–orbit coupling", "program": "dft", "known_error": "We have no test on such magnets, and in our tests on four magnetic dioxides of actinides HSE06 missed the measured gap by 0.3 eV on average."}, "notes": ["The least direct gap is taken within one spin.", "Spin–orbit coupling, which is left out, splits the 5f bands of uranium, and may change this gap markedly.", "Coordinates of k are in the reciprocal axes of the conventional cell.", "The remaining notes are on the crystal's structure and ground state.", "The ground state's moments on uranium are the spins alone, without the orbital moments that spin–orbit coupling brings. The real moments on uranium, and their order, may be quite different, or they may vanish.", "r²SCAN+U can choose the wrong magnetic order, or give one to a crystal that really has none."], "caution": "The crystal's structure or ground state is in some doubt; see the notes after the results.", "structure": {"cell": {"a": 8.011, "c": 19.701}, "sites": [["Na", "3a", 0, 0, 0], ["In", "3a", 0, 0, 0.2135], ["In", "3a", 0, 0, 0.7185], ["U", "3a", 0, 0, 0.5045], ["Br", "9b", 0.0123, 0.595, 0.7624], ["Br", "9b", 0.024, 0.415, 0.2646]], "relaxed_in": "r²SCAN+U (U = 1 eV on uranium)", "starting_structure": "a calculated one from the Alexandria database"}, "values": {"band_gap_eV": 2.88, "gap_type": "indirect, but nearly direct", "valence_top_at": "Γ", "conduction_bottom_at": "zone-boundary point k = (0, 0, 1.5)", "least_direct_gap_eV": 2.89, "least_direct_gap_at": "zone-boundary point k = (0, 0, 1.5)", "band_gap_with_spin_orbit_eV": null, "sizes_of_the_largest_moments_within_atomic_spheres_μB": {"U": 2.78}}, "ground_state": {"method": "r²SCAN+U", "program": "dft", "energy_above_hull_meV_per_atom": 28, "band_gap_eV": 2.32, "band_gap_with_spin_orbit_eV": 2.08, "magnetic_order": "ferromagnetic", "kind_of_order_is_decided_in_this_method": false}, "notes_on_the_results": {"notes": ["Both edges belong to the majority spin.", "HSE06 with spin–orbit coupling isn't set up here for magnets. The change that the coupling makes in r²SCAN+U would leave a gap of 2.64 eV, but what it does to this partly filled shell there needn't hold in HSE06.", "The remaining notes are on the crystal's structure and ground state.", "The magnetic order is undecided, since the lowest states are too close to rank with confidence. The spins lie 8.0 Å or more apart and hardly couple, so they would be paramagnetic at all but the lowest temperatures.", "The gap depends on the order: in r²SCAN+U and on the same k-points, another state, with opposed spins and no net moment, has a gap that is 0.06 eV wider."]}, "run_times": {"this_property": ["HSE06 single point with band energies, 2 runs (10 atoms, 3×3×3 k-mesh, bands at 4 k-points, spin-polarised): 4.7 to 4.8 min each on 16 vCPUs (Intel Xeon).", "PBEsol+U single point, 2 runs (10 atoms, 2×2×2 k-mesh, spin-polarised): 13 s to 2.1 min each on 4 vCPUs (Intel Xeon).", "PBEsol+U search for the lowest filling of the orbitals (10 atoms, 2×2×2 k-mesh, spin-polarised, light settings): 2.0 min on 4 vCPUs (Intel Xeon).", "Together these used 2.8 vCPU-hours."]}}